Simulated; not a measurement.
{"formula": "ZnPtRh2O6", "space_group": "Cmmm", "property": "barrier to an atom's migration", "of": {"atom": "O", "mechanism": "vacancy", "path": "the easiest"}, "method": {"name": "a search for hops in the learned potential PET-OMat, which gave no path to be calculated in r²SCAN", "program": "UPET 0.3.1 and ASE 3.30", "known_error": "Nonmetals' vacancies in metals weren't tested against measurements, but plain r²SCAN missed 15 measured barriers of other vacancies by 0.12 eV on average; none of those tests was on a magnet."}, "notes": ["Within one search, any second potential only recalculates the energies, with no atom moved, and its figures aren't given here.", "The values leave out spin–orbit coupling.", "The remaining notes are on the crystal's structure and ground state.", "Without a U, r²SCAN can turn an insulating oxide or halide with moments into a metal.", "The magnetic orders were compared without spin–orbit coupling, which is strong on Rh, and can change which is lowest.", "r²SCAN can give a metal moments that are too large, or that the real one lacks, and can choose the wrong order."], "caution": "The crystal's structure or ground state is in some doubt; see the notes after the results.", "structure": {"cell": {"a": 7.153, "b": 9.978, "c": 3.093}, "sites": [["Zn", "2a", 0, 0, 0], ["Pt", "2b", 0.5, 0, 0], ["Rh", "4f", 0.25, 0.25, 0.5], ["O", "4j", 0, 0.1482, 0.5], ["O", "8p", 0.1954, 0.3668, 0]], "relaxed_in": "r²SCAN", "starting_structure": "a calculated one, made by putting other elements into a structure from the Materials Project or the Crystallography Open Database and relaxing it with the learned potential PET-OMat"}, "values": {"barrier_eV": null}, "ground_state": {"method": "r²SCAN", "program": "dft", "energy_above_hull_meV_per_atom": 47, "magnetic_order": "ferromagnetic", "kind_of_order_is_decided_in_this_method": false}, "notes_on_the_results": {"notes": ["No barrier is given, since in the learned potential PET-OMat the atoms round the vacancy rearrange too far for it to be followed from site to site, which can be a sign that the crystal itself is unstable. That rests on structures that the potential relaxed and DFT didn't.", "The remaining notes are on the crystal's structure and ground state.", "The magnetic order is undecided, since the lowest states are too close to rank with confidence."]}, "run_times": {"this_property": ["The learned potential PET-OMat, relaxations and nudged elastic bands for a vacancy's hops, unfinished (79 atoms): 98 s on 16 vCPUs (AMD EPYC)."]}}